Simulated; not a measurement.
{"formula": "WNi5Zn4", "space_group": "P4/mmm", "property": "relaxed structure and formation energy", "method": {"name": "r²SCAN", "program": "dft", "known_error": "On alloys and other crystals with few anions or none in our tests, it missed measured formation enthalpies by 0.05 eV per atom and volumes by 1.5% on average. Its competing phases and elements may have used any of our builds. Put on one zero, their energies agreed within 0.13 meV per atom in nine of ten, but about one magnetic run in fifty ended in another state."}, "notes": ["A learned potential took the relaxation's first steps, and DFT finished it. No distortion of lower symmetry was looked for, except any that an order of spins or orbitals brings, so the crystal may be unstable against one.", "The values with spin–orbit coupling rest on a further run, with no atom moved. All the others leave it out.", "The hull is built from a list of measured and predicted phases of these elements, in the same method. Most of those were relaxed by a learned potential and then loosely by DFT, which in a few left the potential's cell as it was.", "In our tests the cohesive energies of 22 transition metals missed by 0.4 eV per atom on average, and a compound carries its elements' errors in proportion.", "The states at the Fermi level are averaged over about 0.1 eV.", "A label such as Ni1 counts that element's sites, in the structure's order.", "The formation energy is relative to bcc W, ferromagnetic fcc Ni and hcp Zn.", "Our list of phases has no other structure of this formula, so none was compared."], "values": {"formation_energy_eV_per_atom": -0.19, "energy_above_hull_meV_per_atom": 23, "cohesive_energy_eV_per_atom": 3.9, "band_gap_eV": 0.0, "states_at_fermi_level_per_eV_per_atom": 0.4, "unenhanced_sommerfeld_coefficient_mJ_per_K2_per_mol_of_atoms": 0.94, "density_g_per_cm3": 10.34, "volume_Å3_per_atom": 11.86, "magnetic_order": "none", "formation_energy_with_spin_orbit_eV_per_atom": -0.187, "band_gap_with_spin_orbit_eV": 0.0, "states_at_fermi_level_with_spin_orbit_per_eV_per_atom": 0.4, "dimensions_of_bonding": 3, "is_polar": false, "nearest_neighbours_Å": {"Ni–Zn": 2.48, "W–Ni": 2.62}, "neighbours": {"W": "8 Ni at 2.62 Å and 4 W at 2.67 Å [cuboctahedron]", "Ni1": "8 Zn at 2.49 Å and 4 Ni at 2.67 Å [cuboctahedron]", "Ni2": "4 Zn at 2.51 Å, 4 W at 2.62 Å and 4 Ni at 2.67 Å [cuboctahedron]", "Ni3": "8 Zn (4 at 2.48 and 4 at 2.49 Å) and 4 Ni at 2.67 Å [cuboctahedron]", "Zn1": "8 Ni (4 at 2.48 and 4 at 2.51 Å) and 4 Zn at 2.67 Å [cuboctahedron]", "Zn2": "8 Ni at 2.49 Å and 4 Zn at 2.67 Å [cuboctahedron]"}, "shortest_distances_of_other_pairs_Å": {"W–Zn": 3.47}, "lowest_mixture_of_other_formulas": [{"formula": "NiZn", "space_group": "P4/mmm", "share_of_atoms": 0.76, "formation_energy_eV_per_atom": -0.254, "structure_is_from": "the Materials Project"}, {"formula": "WNi6Zn", "space_group": "P4/mmm", "share_of_atoms": 0.16, "formation_energy_eV_per_atom": -0.126, "structure_is_from": "OQMD"}, {"formula": "W", "share_of_atoms": 0.08}], "energy_above_that_mixture_meV_per_atom": 23}, "structure": {"cell": {"a": 2.669, "c": 16.659}, "sites": [["W", "1a", 0, 0, 0], ["Ni", "1d", 0.5, 0.5, 0.5], ["Ni", "2h", 0.5, 0.5, 0.1091], ["Ni", "2h", 0.5, 0.5, 0.3053], ["Zn", "2g", 0, 0, 0.2085], ["Zn", "2g", 0, 0, 0.4029]], "relaxed_in": "r²SCAN", "before_relaxation": {"source": "a calculated one from the Alexandria database", "space_group": "P4/mmm", "cell": {"a": 2.714, "c": 16.801}, "sites": [["W", "1a", 0, 0, 0], ["Ni", "1d", 0.5, 0.5, 0.5], ["Ni", "2h", 0.5, 0.5, 0.1077], ["Ni", "2h", 0.5, 0.5, 0.3046], ["Zn", "2g", 0, 0, 0.2072], ["Zn", "2g", 0, 0, 0.4024]]}}, "notes_on_the_results": {"notes": ["No lower state came from starting with parallel or opposed spins."]}, "run_times": {"relaxation_and_ground_state": ["The learned potential PET-OMat, first guess at the structure, which DFT may not use (10 atoms): 9 s on 4 vCPUs (AMD EPYC).", "r²SCAN single point, 9 runs (10 atoms): from 11 s (507 k-points, light settings) to 34 s (507 k-points, spin-polarised, light settings) on 4 vCPUs (AMD EPYC), summing to 2.7 min.", "r²SCAN single point, 4 runs (20 atoms, spin-polarised, light settings): from 10 s (196 k-points) to 17 s (200 k-points) on 16 vCPUs (AMD EPYC), summing to 54 s.", "r²SCAN relaxation (10 atoms, 392 k-points, 6 steps): 10 s on 16 vCPUs (AMD EPYC).", "r²SCAN single point with band energies (10 atoms, 484 k-points, bands at 198 k-points): 12 s on 16 vCPUs (AMD EPYC).", "r²SCAN single point with density of states (10 atoms, 162 k-points, 1,296-point k-mesh for the density of states): 25 s on 4 vCPUs (AMD EPYC).", "r²SCAN+SOC single point with density of states (10 atoms, 162 k-points, 1,296-point k-mesh for the density of states): 20 s on 16 vCPUs (AMD EPYC).", "Together these used 39 vCPU-minutes."]}}